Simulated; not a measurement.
{"material": "HfO2 with Ti on 6.25% of the cation sites, as a (111) film at -2% biaxial strain", "series": ["Fluorite oxides with 2 Ti on cation sites, in a cell of 32 formula units, as a (111) film at -2% strain: the host changes", "HfO2 with 2 X on cation sites, in a cell of 32 formula units, as a (111) film at -2% strain: the element X changes", "HfO2 with 2 Ti on cation sites, in a cell of 32 formula units, as a (111) film: the strain changes", "HfO2 with n Ti on cation sites, in a cell of 32 formula units, as a (111) film at -2% strain: the number n changes"], "method": "Plane-wave PAW DFT in our DFT code, with static nuclei, in a neutral periodic cell of 32 formula units, Hf30Ti2O64. Structures were searched with the learned potential PET-MAD, which also proposed the steps, and relaxed on r²SCAN+rVV10's forces at the k-point (¼, ¼, ¼). Values in r²SCAN, PBEsol and LDA are each relaxed again in that functional, on its own lattice, and HSE06's are single points on the r²SCAN+rVV10 structures. Energies, gaps and charges are taken on four k-points that include Γ, after a search for lower electronic states, which also tries spin in the main method, and in the others if the gap is narrow. A gap is between the last filled and the first empty level there, a defect's included. The smooth cutoff is centred at 570 eV, or 510 eV in HSE06. The film is a bulk cell with no surfaces, whose plane is held at this strain from the same composition's stress-free polar phase (positive is tensile). It can stretch and shear out of that plane. The polar phase's long axis is a, its polar and spacer layers alternate along b, and its polar axis is c. Space groups are those of the pure oxides. The starting state was tested for a plateau by relaxing its atoms further, towards 0.001 eV/Å, and then its cell if they moved, and any fall of over 0.5 meV per formula unit was kept. The reversed states and any minimum on a route weren't tested so. The cations are in one fixed quasi-random arrangement. Coordinations are Hoppe's effective ones, with their weighted bond lengths. The dopants' and vacancies' sites aren't searched again in the reversed state, so it can differ in energy. Uniform reversal is a climbing elastic band on which the rows of anions along c are held in step, as is the ions' net shift along a and b. The atoms are otherwise free. A barrier is its top over the starting state. That top wasn't tested for a second unstable direction, so a lower way may lie beside it. The polarisation is half the charge that a reversal moves along c, by Berry phases. Those phases, and the images' and the reversed state's energies, are at (¼, ¼, ¼). The steepest slope is the field along c at which the band's own path would run downhill throughout. Nothing is relaxed in a field, so it only estimates the intrinsic coercive field. Real films switch by nuclei and moving walls, at lower fields. The free path holds no atoms, and its barrier depends on the cell's size. It was searched with PET-MAD, on which its way between the saddles rests. The other methods have only the saddle that is highest in the main one.", "known_errors": ["The checks against measurements give mean differences, for r²SCAN+rVV10 unless another method is named. Our marks were set beforehand. A value's is in brackets, and changes between compositions or stresses have to be within 50% of their size, with 80% going the right way.", "The polarisation by the tetragonal route, against spontaneous ones inferred from Y-doped HfO2 films: 12% off on 3 values (mark 20%). This met our marks.", "That polarisation, against √3 times the remanent one of (111) HfO2 films with Ce, Y or Zr: 2.1 times as large on 5 values (mark 20%); the changes are 46% off; 2 of 2 go the right way. This missed our marks. A remanent value counts only the part of a film that is polar and switches.", "The steepest slope of a uniform reversal's energy against its polarisation, on the route where it's least, against the coercive fields along c of (111) HfO2 films with Ce, Y or Zr: 7.7 times as large on 5 values (mark 50%). This missed our marks. Films switch by nuclei and moving walls.", "Barriers have no measured values. Other dopants weren't checked, nor the effects of vacancies or strain.", "VASP's r²SCAN+rVV10 differs by 4% on 22 barriers (of 74 meV per formula unit on average).", "In undoped crystals, on 24 barriers (of 106 meV per formula unit on average), the differences from the RPA are 5% for r²SCAN+rVV10, 7% for r²SCAN, 5% for PBEsol, 9% for LDA and 12% for HSE06.", "The free path is searched twice, the second time harder, and the lower sound one is kept. ", "Our DFT code warns that the Berry phases' mesh is coarse, but 2×2×4 k-points changed 15 polarisations by 0.3% at most.", "Another quasi-random arrangement of the dopants changed 48 uniform barriers by 11% on average, and 37 meV per formula unit at most."], "doubts": ["Some of these results are doubtful; see the notes after them."], "starting_state": {"r²SCAN+rVV10": {"a_b_c_A": [5.174, 4.961, 4.994], "angles_deg": [88.5, 88.6, 88.7], "volume_per_cation_site_A3": 32.02, "by_element": {"Ti": {"coordination": 6.3, "bond_A": 2.02, "bader_charge_e": 2.36}, "Hf": {"coordination": 6.8, "bond_A": 2.115, "bader_charge_e": 2.73}, "O": {"coordination": 3.4, "bond_A": 2.106, "bader_charge_e": -1.35}}, "mean_anion_shifts_from_fluorite_A": {"tetragonal_along_a": 0.35, "polar_along_c": 0.301, "antipolar_along_c": 0.298}, "mean_stress_in_the_plane_GPa": -9.1}, "gap_eV": {"r²SCAN+rVV10": 3.44, "HSE06": 4.74}}, "uniform_reversal": {"by the tetragonal structure": {"motion": "The threefold oxygens go back through their fluorite sites, and the same layers end polar.", "barrier_meV_per_formula_unit": {"r²SCAN+rVV10": 65.5, "PBEsol": 59.8, "LDA": 66.2, "HSE06": 46.5}, "polarisation_uC_per_cm2": {"r²SCAN+rVV10": 58.7, "r²SCAN": 56.1, "PBEsol": 58.9, "LDA": 61.6}, "steepest_slope_as_a_field_there_and_back_MV_per_cm": {"r²SCAN+rVV10": [13.7, 12.0], "PBEsol": [12.4, 11.2], "LDA": [15.7, 12.7]}, "reversed_state's_energy_meV_per_formula_unit": {"r²SCAN+rVV10": -1.6, "r²SCAN": -2.0, "PBEsol": -1.5, "LDA": -1.3}, "no_field": "In r²SCAN the band takes another way, or is too irregular for one.", "r²SCAN+rVV10": {"band": "It began as a straight one by the undistorted tetragonal structure, since a band by way of the relaxed tetragonal minimum was higher.", "polarisation_normal_to_the_film_uC_per_cm2": 35.0, "anions'_mean_travel_against_the_cations_A": 0.597, "effective_charge_of_an_anion_over_that_travel_e": -1.96, "images": {"charge_switched_uC_per_cm2": [0.0, 7.7, 16.5, 27.1, 38.4, 41.0, 41.0, 55.9, 71.9, 88.9, 101.5, 110.1, 117.3], "energy_meV_per_formula_unit": [0.0, 9.6, 32.8, 56.4, 65.8, 65.3, 65.3, 47.4, 46.6, 46.5, 26.8, 6.7, -1.6], "largest_force_left_eV_per_A": 0.05}}, "top": {"r²SCAN+rVV10": {"a_b_c_A": [5.239, 5.007, 5.033], "angles_deg": [87.6, 87.5, 87.4], "volume_per_cation_site_A3": 32.92, "by_element": {"Ti": {"coordination": 4.9, "bond_A": 1.942, "bader_charge_e": 2.35}, "Hf": {"coordination": 6.2, "bond_A": 2.105, "bader_charge_e": 2.73}, "O": {"coordination": 3.1, "bond_A": 2.095, "bader_charge_e": -1.35}}, "mean_anion_shifts_from_fluorite_A": {"tetragonal_along_a": 0.328, "polar_along_c": 0.103, "antipolar_along_c": 0.104}, "mean_stress_in_the_plane_GPa": -4.5}, "gap_eV": {"r²SCAN+rVV10": 3.47, "HSE06": 4.76}}}, "with the layers changing roles": {"motion": "The spacer layers turn polar as the polar ones turn into spacers. Halfway is the Pbcn structure, or the tetragonal one where the antipolar shift vanishes.", "barrier_meV_per_formula_unit": {"r²SCAN+rVV10": 66.2, "PBEsol": 59.6, "LDA": 65.4, "HSE06": 46.2}, "HSE06_along_the_band": {"about": "The r²SCAN+rVV10 top is image 8, where the start is 0. HSE06 was run on each inner image whose r²SCAN+rVV10 energy over the start is positive and exceeds 80% of HSE06's at that top, and its highest counts as its top. Its own path wasn't relaxed.", "energy_by_image_meV_per_formula_unit": {"2": 22.6, "3": 41.8, "4": 46.2, "5": 30.0, "6": 35.0, "7": 36.8, "8": 38.9, "9": 36.3, "10": 24.7}}, "polarisation_uC_per_cm2": {"r²SCAN+rVV10": 59.1, "r²SCAN": 56.9, "PBEsol": 59.5, "LDA": 62.1}, "steepest_slope_as_a_field_there_and_back_MV_per_cm": {"r²SCAN+rVV10": [13.8, 12.0], "PBEsol": [13.2, 11.2], "LDA": [15.8, 16.2]}, "reversed_state's_energy_meV_per_formula_unit": {"r²SCAN+rVV10": 0.0, "r²SCAN": 0.0, "PBEsol": 0.0, "LDA": 0.0}, "no_field": "In r²SCAN the band takes another way, or is too irregular for one.", "antipolar_shift_near_halfway_A": {"r²SCAN+rVV10": 0.01, "r²SCAN": 0.16, "PBEsol": 0.03, "LDA": -0.01}, "r²SCAN+rVV10": {"polarisation_normal_to_the_film_uC_per_cm2": 35.3, "anions'_mean_travel_against_the_cations_A": 0.602, "effective_charge_of_an_anion_over_that_travel_e": -1.96, "images": {"charge_switched_uC_per_cm2": [0.0, 8.1, 17.2, 28.1, 37.7, 59.1, 64.0, 67.3, 73.3, 84.8, 96.5, 107.7, 118.2], "energy_meV_per_formula_unit": [0.0, 10.9, 35.3, 58.5, 65.3, 53.2, 63.8, 65.6, 66.7, 60.3, 42.2, 16.7, 0.0], "largest_force_left_eV_per_A": 0.07}}, "top": {"r²SCAN+rVV10": {"a_b_c_A": [5.312, 4.993, 5.058], "angles_deg": [87.5, 86.5, 86.8], "volume_per_cation_site_A3": 33.39, "by_element": {"Ti": {"coordination": 4.9, "bond_A": 1.938, "bader_charge_e": 2.35}, "Hf": {"coordination": 6.0, "bond_A": 2.097, "bader_charge_e": 2.73}, "O": {"coordination": 3.0, "bond_A": 2.088, "bader_charge_e": -1.35}}, "mean_anion_shifts_from_fluorite_A": {"tetragonal_along_a": 0.363, "polar_along_c": -0.073, "antipolar_along_c": 0.147}, "mean_stress_in_the_plane_GPa": -3.6}, "gap_eV": {"r²SCAN+rVV10": 3.68, "HSE06": 4.98}}}, "across the cation planes": {"motion": "The threefold oxygens go on through a plane of cations, by the Pbcm structure. That moves charge the opposite way to the other two routes.", "barrier_meV_per_formula_unit": {"r²SCAN+rVV10": 133.4, "r²SCAN": 147.1, "PBEsol": 134.4, "LDA": 129.2, "HSE06": 156.7}, "polarisation_uC_per_cm2": {"r²SCAN+rVV10": 66.3, "r²SCAN": 68.1, "PBEsol": 66.2, "LDA": 65.6}, "steepest_slope_as_a_field_there_and_back_MV_per_cm": {"r²SCAN+rVV10": [16.7, 16.1], "r²SCAN": [17.7, 17.1], "PBEsol": [17.8, 17.0], "LDA": [18.4, 17.3]}, "reversed_state's_energy_meV_per_formula_unit": {"r²SCAN+rVV10": -3.3, "r²SCAN": -3.8, "PBEsol": -3.1, "LDA": -2.9}, "r²SCAN+rVV10": {"polarisation_normal_to_the_film_uC_per_cm2": 39.6, "anions'_mean_travel_against_the_cations_A": 0.652, "effective_charge_of_an_anion_over_that_travel_e": -2.03, "images": {"charge_switched_uC_per_cm2": [0.0, 8.0, 18.8, 31.7, 46.8, 64.1, 83.5, 100.0, 113.8, 124.6, 132.7], "energy_meV_per_formula_unit": [0.0, 9.4, 39.7, 81.9, 119.7, 133.5, 118.4, 79.0, 35.6, 5.9, -3.3], "largest_force_left_eV_per_A": 0.07}}, "top": {"r²SCAN+rVV10": {"a_b_c_A": [5.184, 4.929, 4.94], "angles_deg": [89.5, 89.1, 88.9], "volume_per_cation_site_A3": 31.54, "by_element": {"Ti": {"coordination": 5.5, "bond_A": 1.969, "bader_charge_e": 2.34}, "Hf": {"coordination": 6.3, "bond_A": 2.109, "bader_charge_e": 2.72}, "O": {"coordination": 3.1, "bond_A": 2.088, "bader_charge_e": -1.35}}, "mean_anion_shifts_from_fluorite_A": {"tetragonal_along_a": 0.375, "polar_along_c": 0.61, "antipolar_along_c": 0.611}, "mean_stress_in_the_plane_GPa": -5.9}, "gap_eV": {"r²SCAN+rVV10": 3.52, "HSE06": 4.79}}}}, "easiest_uniform_route": {"r²SCAN+rVV10": "by the tetragonal structure or with the layers changing roles (within 2 meV)", "PBEsol": "with the layers changing roles or by the tetragonal structure (within 2 meV)", "LDA": "with the layers changing roles or by the tetragonal structure (within 2 meV)", "HSE06": "with the layers changing roles or by the tetragonal structure (within 2 meV)"}, "lowest_free_path_found": {"search": "PET-MAD relaxed 14 paths, towards 3 reversed states. The one that was kept, by its r²SCAN+rVV10 top, began as the route across the cation planes, taken by single rows of oxygen. It has 8 high summits in PET-MAD, of which r²SCAN+rVV10 refined 1.", "barrier_meV_per_formula_unit": {"r²SCAN+rVV10": 26.6, "r²SCAN": 28.6, "PBEsol": 25.9, "LDA": 26.1, "HSE06": 29.1}, "PET-MAD": {"deepest_well_on_the_way_under_both_polar_states_meV_per_formula_unit": 18}, "r²SCAN+rVV10": {"barrier_eV_per_cell": 0.85, "barrier_over_the_lowest_uniform_one": 0.41, "rows_of_oxygen_at_the_top": {"under a fifth of the way": 7, "on their way": 1, "over four fifths of the way": 0}}, "top": {"r²SCAN+rVV10": {"a_b_c_A": [5.162, 4.97, 5.006], "angles_deg": [88.3, 88.6, 88.7], "volume_per_cation_site_A3": 32.08, "by_element": {"Ti": {"coordination": 6.4, "bond_A": 2.025, "bader_charge_e": 2.36}, "Hf": {"coordination": 6.7, "bond_A": 2.114, "bader_charge_e": 2.72}, "O": {"coordination": 3.4, "bond_A": 2.104, "bader_charge_e": -1.35}}, "mean_anion_shifts_from_fluorite_A": {"tetragonal_along_a": 0.349, "polar_along_c": 0.364, "antipolar_along_c": 0.364}, "mean_stress_in_the_plane_GPa": -7.3}, "gap_eV": {"r²SCAN+rVV10": 3.48, "HSE06": 4.78}}}, "changes": {"from": "HfO2 with Ti on 6.25% of the cation sites, as a (111) film at 0% biaxial strain", "the barrier to uniform reversal by the tetragonal structure, in meV per formula unit": {"r²SCAN+rVV10": -13.6, "PBEsol": -14.9, "LDA": -13.5, "HSE06": -21.9, "methods_agree_on_the_sign": "yes among these, but there is no value in r²SCAN"}, "the barrier to uniform reversal with the layers changing roles, in meV per formula unit": "Not compared, as the two cases' bands pass by different structures halfway.", "the barrier to uniform reversal across the cation planes, in meV per formula unit": {"r²SCAN+rVV10": -22.1, "r²SCAN": -21.6, "PBEsol": -21.7, "LDA": -24.1, "HSE06": -24.9, "methods_agree_on_the_sign": "yes"}, "the barrier on the lowest free path found, in meV per formula unit": {"r²SCAN+rVV10": -24.5, "PBEsol": -21.2, "methods_agree_on_the_sign": "yes"}, "the polarisation that reverses by the tetragonal structure, in μC/cm²": {"r²SCAN+rVV10": 4.6, "r²SCAN": 4.7, "PBEsol": 4.3, "LDA": 4.0, "methods_agree_on_the_sign": "yes"}, "the polarisation that reverses across the cation planes, in μC/cm²": {"r²SCAN+rVV10": -2.6, "r²SCAN": -2.6, "PBEsol": -2.1, "LDA": -1.9, "methods_agree_on_the_sign": "yes"}}, "r²SCAN+rVV10_structure_at_the_top_by_the_tetragonal_structure": {"cell_A": [[10.475, 0.212, 0.203], [0.24, 10.009, 0.203], [0.24, 0.212, 10.061]], "fractional_positions": {"Ti": "0.0097 0.9861 0.0065; 0.2465 0.5174 0.2715", "Hf": "0.0068 0.9973 0.5098; 0.9905 0.2323 0.2514; 0.9880 0.2406 0.7597; 0.0063 0.4909 0.0104; 0.0088 0.4976 0.5079; 0.9891 0.7382 0.2547; 0.9903 0.7423 0.7586; 0.2484 0.0127 0.2689; 0.2419 0.0083 0.7709; 0.2595 0.2639 0.0334; 0.2591 0.2519 0.5176; 0.2430 0.5074 0.7682; 0.2593 0.7546 0.0259; 0.2579 0.7504 0.5179; 0.5009 0.0007 0.0106; 0.5054 0.9987 0.5094; 0.4975 0.2468 0.2611; 0.4848 0.2460 0.7575; 0.5030 0.5033 0.0103; 0.5056 0.4957 0.5115; 0.4948 0.7452 0.2591; 0.4868 0.7458 0.7562; 0.7466 0.0042 0.2625; 0.7403 0.0121 0.7628; 0.7562 0.2520 0.0147; 0.7649 0.2498 0.5159; 0.7456 0.5061 0.2629; 0.7431 0.5094 0.7639; 0.7561 0.7529 0.0162; 0.7628 0.7505 0.5173", "O": "0.1494 0.1285 0.1382; 0.1051 0.1391 0.3911; 0.1452 0.1355 0.6421; 0.0836 0.1141 0.8896; 0.0939 0.3753 0.1546; 0.1769 0.4038 0.4073; 0.0898 0.3872 0.6592; 0.1597 0.3806 0.9063; 0.1521 0.6222 0.1424; 0.1037 0.6380 0.3871; 0.1444 0.6330 0.6381; 0.0970 0.6264 0.8875; 0.0894 0.8796 0.1485; 0.1651 0.8941 0.4100; 0.0892 0.8880 0.6604; 0.1608 0.8837 0.9101; 0.3998 0.1320 0.1379; 0.3542 0.1191 0.3886; 0.3948 0.1197 0.6378; 0.3393 0.1284 0.8910; 0.3396 0.3840 0.1667; 0.4229 0.3539 0.4154; 0.3388 0.3682 0.6547; 0.4097 0.3699 0.9075; 0.3997 0.6294 0.1380; 0.3480 0.6150 0.3849; 0.3952 0.6199 0.6369; 0.3462 0.6242 0.8899; 0.3432 0.8747 0.1570; 0.4150 0.8587 0.4112; 0.3364 0.8653 0.6586; 0.4107 0.8681 0.9064; 0.6487 0.1341 0.1391; 0.6048 0.1294 0.3868; 0.6431 0.1395 0.6367; 0.5924 0.1364 0.8884; 0.5925 0.3906 0.1568; 0.6671 0.3865 0.4078; 0.5891 0.3931 0.6631; 0.6610 0.3939 0.9097; 0.6468 0.6343 0.1381; 0.6009 0.6286 0.3867; 0.6448 0.6380 0.6382; 0.5976 0.6383 0.8887; 0.5905 0.8909 0.1575; 0.6632 0.8858 0.4078; 0.5884 0.8927 0.6609; 0.6628 0.8946 0.9101; 0.9036 0.0995 0.1334; 0.8540 0.1149 0.3884; 0.8963 0.1169 0.6392; 0.8394 0.1268 0.8836; 0.8405 0.3540 0.1612; 0.9241 0.3566 0.4079; 0.8391 0.3645 0.6573; 0.9105 0.3646 0.9072; 0.8983 0.6086 0.1393; 0.8519 0.6155 0.3894; 0.8979 0.6179 0.6382; 0.8476 0.6251 0.8868; 0.8344 0.8505 0.1646; 0.9181 0.8599 0.4065; 0.8392 0.8652 0.6582; 0.9176 0.8687 0.9133"}}, "notes_on_the_results": {"doubts": ["In r²SCAN the band by the tetragonal structure settled on another way than in r²SCAN+rVV10, so its top (52.3 meV per formula unit) isn't counted as this route's barrier.", "In LDA the band by the tetragonal structure turns sharply at its highest image, which thus wasn't climbing when the band ended. So that barrier is only that image's height, and may be no saddle's.", "In r²SCAN the band with the layers changing roles settled on another way than in r²SCAN+rVV10, so its top (52.9 meV per formula unit) isn't counted as this route's barrier."]}, "run_times": ["tighter r²SCAN+rVV10 relaxations of the phases in our DFT code, 6 runs (96 atoms): 163 to 298 s each on 8 vCPUs (Intel Xeon).", "one route's r²SCAN+rVV10 relaxations and elastic bands in our DFT code, with starts and steps from PET-MAD, 4 runs (96 atoms): 860 to 2,463 s each on 8 vCPUs (Intel Xeon).", "a search for paths with PET-MAD, and its r²SCAN+rVV10 saddles in our DFT code, 2 runs (96 atoms): 2,056 to 2,443 s each on 16 vCPUs (Intel Xeon).", "r²SCAN+rVV10 single points in our DFT code, with a search for lower electronic states and Bader charges (96 atoms): 2,193 s on 8 vCPUs (AMD EPYC 9755).", "the phases, bands and saddle relaxed again in r²SCAN, in our DFT code, with steps from PET-MAD (96 atoms): 6,248 s on 8 vCPUs (Intel Xeon).", "tighter r²SCAN relaxations of the phases in our DFT code (96 atoms): 511 s on 8 vCPUs (Intel Xeon).", "r²SCAN single points in our DFT code, with a search for lower electronic states (96 atoms): 946 s on 8 vCPUs (AMD EPYC 9755).", "the phases, bands and saddle relaxed again in PBEsol, in our DFT code, with steps from PET-MAD (96 atoms): 3,297 s on 8 vCPUs (Intel Xeon).", "tighter PBEsol relaxations of the phases in our DFT code (96 atoms): 934 s on 8 vCPUs (Intel Xeon).", "PBEsol single points in our DFT code, with a search for lower electronic states (96 atoms): 333 s on 8 vCPUs (Intel Xeon).", "the phases, bands and saddle relaxed again in LDA, in our DFT code, with steps from PET-MAD (96 atoms): 1,964 s on 8 vCPUs (Intel Xeon).", "tighter LDA relaxations of the phases in our DFT code (96 atoms): 212 s on 8 vCPUs (Intel Xeon).", "LDA single points in our DFT code, with a search for lower electronic states (96 atoms): 317 s on 8 vCPUs (Intel Xeon).", "HSE06 single points in our DFT code, with a search for lower electronic states, 2 runs (96 atoms): 76 to 79 s each on one H100.", "r²SCAN+rVV10 single points in our DFT code, with a search for lower electronic states and Berry phases (96 atoms): 5,844 s on 8 vCPUs (Intel Xeon).", "r²SCAN single points in our DFT code, with a search for lower electronic states and Berry phases (96 atoms): 4,263 s on 8 vCPUs (AMD EPYC 9755).", "PBEsol single points in our DFT code, with a search for lower electronic states and Berry phases (96 atoms): 1,312 s on 8 vCPUs (Intel Xeon).", "LDA single points in our DFT code, with a search for lower electronic states and Berry phases (96 atoms): 605 s on 8 vCPUs (Intel Xeon)."]}